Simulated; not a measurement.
{"formula": "Sr2InNbO6", "space_group": "Fm-3m", "property": "relaxed structure and formation energy", "method": {"name": "r²SCAN", "program": "dft", "known_error": "On oxides and halides in our tests, it missed measured formation enthalpies by 0.07 eV per atom and volumes by 1% on average. Its competing phases and elements may have used any of our builds. Put on one zero, their energies agreed within 0.13 meV per atom in nine of ten, but about one magnetic run in fifty ended in another state."}, "notes": ["A learned potential took the relaxation's first steps, and DFT finished it. No distortion of lower symmetry was looked for, except any that an order of spins or orbitals brings, so the crystal may be unstable against one.", "The hull is built from a list of measured and predicted phases of these elements, in the same method. Most of those were relaxed by a learned potential and then loosely by DFT, which in a few left the potential's cell as it was.", "In our tests the cohesive energies of 22 transition metals missed by 0.4 eV per atom on average, and a compound carries its elements' errors in proportion.", "The relaxed crystal is itself among the listed phases, one from the Materials Project.", "In a wide-gap oxide of Ti, V, Nb, Ta, Mo or W, the gap in r²SCAN is typically 0 to 15% below the measured edge of absorption, by our tests."], "caution": "Some of these results are doubtful; see the notes after them.", "structure": {"cell": {"a": 8.175}, "sites": [["Sr", "8c", 0.25, 0.25, 0.25], ["In", "4a", 0, 0, 0], ["Nb", "4b", 0.5, 0.5, 0.5], ["O", "24e", 0.2589, 0, 0]], "relaxed_in": "r²SCAN", "before_relaxation": {"source": "a calculated one from the Materials Project", "space_group": "Fm-3m", "cell": {"a": 8.279}, "sites": [["Sr", "8c", 0.25, 0.25, 0.25], ["In", "4a", 0, 0, 0], ["Nb", "4b", 0.5, 0.5, 0.5], ["O", "24e", 0.2583, 0, 0]]}}, "values": {"formation_energy_eV_per_atom": -2.86, "energy_above_hull_meV_per_atom": 39, "cohesive_energy_eV_per_atom": 5.81, "band_gap_eV": 4.17, "gap_is_direct": false, "least_direct_gap_eV": 4.19, "density_g_per_cm3": 5.82, "volume_Å3_per_atom": 13.66, "magnetic_order": "none", "dimensions_of_bonding": 3, "is_polar": false, "nearest_neighbours_Å": {"Nb–O": 1.97, "In–O": 2.12, "Sr–O": 2.89}, "neighbours": {"Sr": "12 O at 2.89 Å [SrO₁₂ cuboctahedron]", "In": "6 O at 2.12 Å [InO₆ octahedron]", "Nb": "6 O at 1.97 Å [NbO₆ octahedron]", "O": "1 Nb at 1.97 Å, 1 In at 2.12 Å (Nb–O–In 180°) and 4 Sr at 2.89 Å"}, "shortest_distances_of_other_pairs_Å": {"Sr–In": 3.54, "Sr–Nb": 3.54}, "lowest_mixture_of_other_formulas": [{"formula": "Sr5Nb4O15", "space_group": "P-3c1", "share_of_atoms": 0.4, "formation_energy_eV_per_atom": -3.215, "structure_is_from": "the Materials Project"}, {"formula": "SrIn2O4", "space_group": "Pnma", "share_of_atoms": 0.35, "formation_energy_eV_per_atom": -2.242, "structure_is_from": "the Materials Project"}, {"formula": "Sr4Nb2O9", "space_group": "P6_3/m", "share_of_atoms": 0.25, "formation_energy_eV_per_atom": -3.182, "structure_is_from": "the Materials Project"}], "energy_above_that_mixture_meV_per_atom": 6}, "measured": ["Measured on Sr2NbInO6 (P21/c): volume 13.36 Å³/atom (diffraction).", "Measured on Sr2NbInO6 (P21/c): volume 13.35 Å³/atom (diffraction)."], "notes_on_the_results": {"notes": ["Through its 12 O, Sr shares faces with 6 Sr, 4 In and 4 Nb, and corners with 12 Sr. Through its 6 O, In shares faces with 8 Sr, and corners with 6 Nb. Through its 6 O, Nb shares faces with 8 Sr, and corners with 6 In.", "The formation energy is relative to fcc Sr (ferromagnetic in r²SCAN, unlike the real metal; the moments lower that metal by about 8 meV per Sr atom), tetragonal In, bcc Nb and O₂ molecules.", "The crystal lies 39 meV per atom above another structure of this formula, a measured one (COD 1528928) in space group P2_1/c. That structure has a formation energy of −2.899 eV per atom and 13.4 Å³ per atom, and is listed with 20 atoms in its primitive cell. On its own mesh of k-points, that structure's gap is 4.2 eV in r²SCAN.", "No moments survive from a start with parallel spins.", "The band gap is indirect, from Γ to X. The least direct gap lies at Γ."]}, "run_times": {"relaxation_and_ground_state": ["The learned potential PET-MAD, first guess at the structure, which DFT may not use (10 atoms): 11 s on 4 vCPUs (AMD EPYC).", "r²SCAN single point, 2 runs (10 atoms): 6 s (7×7×7 k-mesh) and 7 s (4×4×4 k-mesh, spin-polarised) on 4 vCPUs (Intel Xeon).", "r²SCAN relaxation (10 atoms, 4×4×4 k-mesh, 4 steps): 9 s on 4 vCPUs (Intel Xeon).", "r²SCAN single point with band energies, 2 runs (10 atoms, 4×4×4 k-mesh): 9 s (bands at 12 k-points) and 13 s (bands at 33 k-points) on 4 vCPUs (Intel Xeon).", "Together these used 3.7 vCPU-minutes."]}}